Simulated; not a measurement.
{"formula": "Mg3RuRh2In3", "space_group": "P-62m", "property": "optical response and colour of a metal", "method": {"name": "r²SCAN", "program": "dft", "known_error": "In our tests on 21 metals, its reflectance near 633 nm missed the measured one by 4 percentage points in the median, but by 19 to 28 in copper, TiN and AuAl₂, and in an earlier test by 38 in VN."}, "notes": ["The spectrum is that of independent particles, without local fields or spin–orbit coupling. The free electrons' damping isn't calculated, but taken as 0.1 eV. The transitions between bands are smeared by 0.1 eV, and their lifetimes, which would smooth peaks and dips, are left out.", "A reflectance is a flat surface's at normal incidence, and the colour is that of its mirror reflection in daylight. They and ε are means over polarisations. The film is free-standing and has that mean ε, and the sunlight is AM1.5G. The sphere is far smaller than the wavelength, and a value for a range is a mean over photon energy.", "The lowest plasmon is taken as the first energy at which ε₁ rises through zero with an ε₂ under 2, or under 5 if that zero is sharp. The strongest peak of energy loss can lie far higher. Over 8 eV ε₁ often grazes zero, so the plasmon can be many eV wide, and another zero could have counted. Its energy hasn't been tested against measurement."], "values": {"unscreened_plasma_energy_of_free_electrons_eV": 4.37, "least_unscreened_plasma_energy_over_polarisations_eV": 3.8, "polarisation_of_plasmon_and_onset": "across c", "lowest_plasmon_eV": 14.11, "interband_onset_eV": null, "reflectance_percent": {"450 nm": 53, "550 nm": 53, "633 nm": 56, "650 nm": 57}, "permittivity_at_633_nm": {"ε1": -4.0, "ε2": 17}, "interband_ε2": {"0.5 eV": 96, "0.75 eV": 59, "1 eV": 35, "1.25 eV": 22, "1.5 eV": 16, "2 eV": 16, "3 eV": 11, "5 eV": 6.5}, "plasmonic_quality_−ε1/ε2_at_633_nm": 0.24, "colour_CIELAB": {"L*": 78, "a*": 2, "b*": 1, "C*": 2}, "sunlight_absorbed_by_an_opaque_piece_percent": 38, "daylight_through_a_10_nm_film_percent": 29, "width_of_hyperbolic_range_eV": 0.0, "absorption_of_a_small_sphere_in_water_um2_per_um3": {"400 to 700 nm": 19, "700 to 1350 nm": 5.8}, "mean_interband_ε2_from_800_to_2500_nm": 40}, "structure": {"cell": {"a": 7.633, "c": 3.18}, "sites": [["Mg", "3f", 0.3841, 0, 0], ["Ru", "1a", 0, 0, 0], ["Rh", "2d", "1/3", "2/3", 0.5], ["In", "3g", 0.7129, 0, 0.5]], "relaxed_in": "r²SCAN", "starting_structure": "a calculated one from the Alexandria database"}, "ground_state": {"method": "r²SCAN", "program": "dft", "energy_above_hull_meV_per_atom": 110, "magnetic_order": "none"}, "notes_on_the_results": {"notes": ["The free electrons' plasma energy is 4.37 eV (4.6 across c and 3.8 along c). The plasmon is given for light polarised across c, where the crystal conducts best. That polarisation's ε₁ first rises through zero at 5.58 eV, but with an ε₂ of 5.0 that is too damped to count as a plasmon. With such a loss a zero counts only if its width is under a fifth of its energy, and this one's width is 3.89 eV. The lowest zero that is sharp, or has little loss, is the plasmon at 14.11 eV. By axis, the lowest plasmons are: none under 8 eV (a zero at 5.58 eV is too damped) across c and 6.32 eV (a zero at 1.48 eV is too damped) along c.", "For light polarised across c, the ε₂ of the transitions between bands is already over 1 at 0.3 eV, the lowest energy that is looked at, so no onset is given. A clear window, in which it stays under 1 just above the plasmon, is looked for only where the plasmon lies under 5 eV.", "At 633 nm, by axis, ε is −7.0 + 17i across c and 2.0 + 16i along c. Depending on the polarisation, it reflects 61% across c and 48% along c, a contrast of 13 points.", "The absorption of a small sphere of it in water has no strong, clear peak between 0.5 and 5 eV, but rises to 82 μm² per μm³ by 5 eV. The sphere's plasmon needs ε₁ near −3.5 and a small ε₂.", "From 1.48 eV to 3.99 eV, ε₁ is negative for one polarisation and positive for another, and that is the widest of several such stretches. But to count as hyperbolic it has to be larger in size than ε₂ in both, and no such range is 0.05 eV wide. Within that stretch it comes nearest at 2.44 eV, where ε is −5.5 + 14i across c and 5.3 + 14i along c."]}, "run_times": {"this_property": ["r²SCAN single point with independent-particle optics (9 atoms, 504 k-points, 124 bands, k·p interpolation between the k-points): 2.3 min on 4 vCPUs (Intel Xeon)."]}}